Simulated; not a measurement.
{"formula": "C17H12FNO", "space_group": "P-1", "property": "effective masses", "method": {"name": "r²SCAN+rVV10 without spin–orbit coupling or phonons, as the bare bands' conductivity masses, averaged over each edge's carriers at 300 K", "program": "The DFT code and BoltzTraP2 26.3.1"}, "notes": ["A carrier's mass is the harmonic mean over directions.", "The distance to the next band is the least at one k-point, among the states within 0.1 eV of the edge.", "Coordinates of k are in the reciprocal axes of the conventional cell.", "The remaining notes are on the crystal's structure and ground state.", "In a crystal of molecules, the gap in r²SCAN+rVV10 was typically 35 to 45% narrower than by G₀W₀ in our tests."], "caution": "Some of these results are doubtful; see the notes after them.", "structure": {"cell": {"a": 5.072, "b": 10.165, "c": 12.456, "alpha": 72.63, "beta": 80.79, "gamma": 81.94}, "sites": [["C", "2i", 0.0512, 0.1421, 0.1379], ["C", "2i", 0.0523, 0.0598, 0.7003], ["C", "2i", 0.0834, 0.9789, 0.8141], ["C", "2i", 0.1114, 0.9862, 0.3605], ["C", "2i", 0.1569, 0.2714, 0.5372], ["C", "2i", 0.2101, 0.1829, 0.1992], ["C", "2i", 0.1907, 0.5039, 0.3181], ["C", "2i", 0.1943, 0.1801, 0.6531], ["C", "2i", 0.2177, 0.5829, 0.2055], ["C", "2i", 0.2389, 0.1041, 0.3114], ["C", "2i", 0.2494, 0.0209, 0.8764], ["C", "2i", 0.3412, 0.536, 0.8256], ["C", "2i", 0.3591, 0.2152, 0.7162], ["C", "2i", 0.3687, 0.6144, 0.713], ["C", "2i", 0.3848, 0.1362, 0.8285], ["C", "2i", 0.3981, 0.4051, 0.3595], ["C", "2i", 0.4507, 0.5613, 0.1361], ["H", "2i", 0.0256, 0.2021, 0.0515], ["H", "2i", 0.0093, 0.5184, 0.3734], ["H", "2i", 0.0596, 0.661, 0.1724], ["H", "2i", 0.1366, 0.9268, 0.4466], ["H", "2i", 0.1622, 0.5512, 0.8826], ["H", "2i", 0.2081, 0.6911, 0.6808], ["H", "2i", 0.2691, 0.959, 0.9629], ["H", "2i", 0.314, 0.2751, 0.162], ["H", "2i", 0.3655, 0.1365, 0.3592], ["H", "2i", 0.4666, 0.3067, 0.6802], ["H", "2i", 0.4374, 0.7103, 0.4961], ["H", "2i", 0.5129, 0.1671, 0.8765], ["O", "2i", 0.0642, 0.7006, 0.4979], ["N", "2i", 0.3831, 0.3225, 0.4731], ["F", "2i", 0.4763, 0.6396, 0.0265]], "relaxed_in": "r²SCAN+rVV10", "starting_structure": "a measured one from the Crystallography Open Database"}, "values": {"electron_mass_mₑ": 6.1, "electron_masses_by_direction_mₑ": {"at 6° from a": 2.7, "at 12° from the normal to the ac plane": 12, "at 6° from the normal to the ab plane": 27}, "electron_density_of_states_mass_mₑ": 7.9, "effective_density_of_conduction_states_at_300_K_per_cm3": 5.6e+20, "conduction_bottom_at": "near k = (0.43, 0.39, 0.7)", "distance_to_the_next_conduction_band_eV": 0.0, "hole_mass_mₑ": 3.6, "hole_masses_by_direction_mₑ": {"at 10° from a": 1.7, "at 16° from the normal to the ab plane": 4.6, "at 4° from the normal to the ac plane": 46}, "hole_density_of_states_mass_mₑ": 4.8, "effective_density_of_valence_states_at_300_K_per_cm3": 2.6e+20, "valence_top_at": "zone-boundary point k = (0.5, 0.5, 0.5)", "distance_to_the_next_valence_band_eV": 0.0}, "ground_state": {"method": "r²SCAN+rVV10", "program": "dft", "energy_above_hull_meV_per_atom": 211, "magnetic_order": "none"}, "notes_on_the_results": {"notes": ["HSE06 puts the valence top at zone-boundary point k = (0.5, 0, 0.5), so the holes' masses may differ from these.", "The remaining notes are on the crystal's structure and ground state.", "Its volume ends 5% smaller than in the measured structure from which it began. The calculation leaves out thermal and zero-point expansion."], "on_the_method": {"known_error": "We have no test on crystals of molecules or on bands as narrow as its electrons' and holes', whose masses depend strongly on the functional, and whose real carriers often hop as small polarons."}}, "run_times": {"this_property": ["r²SCAN+rVV10 single point with band energies, 6 runs (64 atoms, 16 k-points): from 6 s (bands at 2 k-points) to 1.7 min (bands at 320 k-points) on 16 vCPUs, summing to 4.5 min.", "BoltzTraP2, band interpolation and Boltzmann transport (64 atoms, 5 bands, 470 irreducible k-points): 7 s on 4 vCPUs (AMD EPYC).", "Together these used 73 vCPU-minutes."]}}